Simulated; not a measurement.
{"formula": "C13H16N4O2", "space_group": "P2_12_12", "property": "refractive index and optical absorption", "method": {"name": "r²SCAN+rVV10 by independent particles, moved to HSE06's gap, without excitons, local fields, phonons or spin–orbit coupling", "program": "dft", "known_error": "In our tests on three crystals of molecules or rare-gas atoms the refractive index was 6 to 9% too high, partly because their relaxed cells are denser than the measured ones."}, "notes": ["The onsets rest on HSE06's gap, which is too narrow in such crystals, and leave out excitons, which lower a real edge and so take back much of that error, or reverse it. In our two tests, that gap lay 0.3 and 0.4 eV above the measured edge of absorption.", "Coordinates of k are in the reciprocal axes of the conventional cell.", "The remaining notes are on the crystal's structure and ground state.", "In a crystal of molecules, the gap in r²SCAN+rVV10 was typically 35 to 45% narrower than by G₀W₀ in our tests."], "structure": {"cell": {"a": 10.262, "b": 13.089, "c": 4.507}, "sites": [["C", "2a", 0, 0, 0.0049], ["C", "4c", 0.0859, 0.6696, 0.1741], ["C", "4c", 0.0978, 0.7655, 0.047], ["C", "4c", 0.2021, 0.8274, 0.1273], ["C", "4c", 0.2089, 0.2881, 0.6686], ["C", "4c", 0.2196, 0.933, -0.0021], ["C", "4c", 0.2293, 0.1914, 0.5508], ["H", "4c", 0.0071, 0.6191, 0.1079], ["H", "4c", 0.0264, 0.7915, 0.8868], ["H", "4c", 0.0627, 0.5359, 0.5736], ["H", "4c", 0.1, 0.9715, 0.6227], ["H", "4c", 0.1248, 0.3331, 0.6025], ["H", "4c", 0.1616, 0.1597, 0.3897], ["H", "4c", 0.2003, 0.4327, 0.1618], ["H", "4c", 0.2497, 0.9855, 0.1738], ["O", "2a", 0, 0, 0.2819], ["O", "2b", 0, 0.5, 0.6998], ["N", "4c", 0.1062, 0.9716, 0.8477], ["N", "4c", 0.1693, 0.6324, 0.3749]], "relaxed_in": "r²SCAN+rVV10", "starting_structure": "a measured one from the Crystallography Open Database"}, "values": {"refractive_index_at_long_wavelengths": 1.72, "electronic_permittivity": 2.95, "refractive_index_at_589_nm": 1.75, "refractive_index_at_589_nm_by_polarisation": {"along a": 1.77, "along b": 1.78, "along c": 1.7}, "birefringence_at_long_wavelengths": 0.075, "birefringence_at_589_nm": 0.086, "abbe_number": 32, "onset_of_direct_absorption_at_1_per_μm_eV": 4.96, "onset_above_band_gap_eV": 0.01, "onset_of_direct_absorption_at_10_per_μm_eV": 5.62, "direct_absorption_at_589_nm_per_μm": 0, "efficiency_of_an_ideal_solar_cell_0.5_μm_thick_by_direct_absorption_percent": 0.0}, "ground_state": {"method": "r²SCAN+rVV10", "program": "dft", "energy_above_hull_meV_per_atom": 162, "magnetic_order": "none"}, "notes_on_the_results": {"notes": ["Every transition is moved up by 1.07 eV, which makes the least direct gap 4.96 eV, as in HSE06. That is also its band gap.", "The transition across r²SCAN+rVV10's least direct gap, at the zone-boundary point k = (0.5, 0, 0), is weak: its Kane energy 2|p|²/m is 0.13 eV, as a mean over polarisations (0.01 along a, 0.34 along b and 0.03 along c). Several states lie at each end, and the Kane energy is summed over those at one end. The first transition at that point whose mean Kane energy is 1 eV or more lies 1.08 eV higher.", "Some polarisation reaches 1 per μm at 4.96 eV, and at 5.57 eV all of them do, a spread of 0.60 eV. By axis, it is first reached at 5.54 eV along a, 4.96 eV along b and 5.06 eV along c. In between, the strongest absorption falls back to 0.61 per μm, at 5.52 eV.", "Up to 12 eV, the mean ε₂, smoothed by 0.1 eV, has peaks of 5.8 at 6.2 eV, 5.8 at 6.6 eV, 1.3 at 7.6 eV and 1.0 at 8.7 eV.", "The remaining notes are on the crystal's structure and ground state.", "Its volume ends 5% smaller than in the measured structure from which it began. The calculation leaves out thermal and zero-point expansion."]}, "run_times": {"this_property": ["HSE06 single point with band energies (70 atoms, 8 k-points, bands at 6 k-points): 91 s on 16 vCPUs (Intel Xeon).", "r²SCAN+rVV10 single point with independent-particle optics (70 atoms, 36 k-points, 18-point k-mesh for the optics, 256 bands, k·p interpolation between the k-points): 69 s on 16 vCPUs (Intel Xeon).", "r²SCAN+rVV10 single point with independent-particle optics (70 atoms, 36 k-points, 1 k-point for the optics, 101 empty bands): 47 s on 16 vCPUs (Intel Xeon).", "Together these used 55 vCPU-minutes."]}}